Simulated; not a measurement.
{"material": "amorphous Si₇₅N₂₅ at 2.549 g/cm³", "nominal_atomic_percent": {"N": 25.0, "Si": 75.0}, "how_its_cells_were_made": "Learned potentials (NEPs) cooled 6 melts of about 100 atoms (starting temperature 2700 to 3300 K) at 4.8 to 89 K/ps, at the stated density. Of several coolings of each, the amorphous one of lowest energy was annealed by the learned potential PET-MAD. The amorphous ones were 6 from NEP89. VASP, in r²SCAN+rVV10 without spin, then relaxed each glass's atoms at 0 K. Springs hindered gas molecules from forming while it was hot. The density is an input. So fast a quench leaves far more dangling bonds than a real film has, and the composition may really crystallise or unmix.", "cell": "Number 4 of 6. One cell's values scatter about the glass's.", "atoms_in_the_cell": {"N": 26, "Si": 77}, "structure": {"method": "A learned potential's quench, last relaxed in r²SCAN+rVV10 by our DFT code.", "cubic_cell_side_angstrom": 11.807, "positions_angstrom": {"N": [[6.2, 6.25, 4.27], [9.5, 2.76, 4.8], [5.49, 4.79, 10.87], [6.71, 2.95, 0.78], [1.15, 3.06, 1.14], [3.32, 1.28, 2.91], [6.99, 3.46, 6.07], [10.82, 1.59, 2.37], [5.42, 5.17, 1.73], [5.59, 1.79, 2.8], [2.07, 5.16, 8.12], [6.26, 3.66, 8.44], [10.62, 4.45, 6.98], [6.69, 6.12, 7.07], [4.36, 4.85, 6.65], [7.3, 3.87, 3.39], [8.22, 1.29, 2.57], [3.1, 2.37, 8.06], [1.62, 3.06, 10.22], [1.54, 0.9, 6.45], [4.49, 3.94, 4.03], [4.84, 0.27, 0.33], [2.22, 3.48, 5.42], [8.72, 5.43, 5.24], [4.23, 1.63, 5.61], [3.94, 2.82, 0.52]], "Si": [[2.67, 3.72, 9.02], [10.85, 3.02, 5.98], [7.06, 2.5, 2.41], [2.75, 2.14, 6.37], [11.37, 10.06, 1.87], [7.22, 6.64, 8.63], [10.26, 5.83, 5.94], [3.61, 8.5, 4.0], [0.99, 6.24, 9.04], [6.39, 8.51, 9.74], [4.29, 9.14, 10.52], [2.87, 7.93, 6.97], [7.26, 10.02, 1.07], [6.83, 4.62, 9.77], [10.59, 0.36, 1.09], [6.62, 10.7, 9.0], [3.75, 9.82, 5.92], [5.51, 6.84, 1.21], [5.31, 3.93, 0.53], [3.94, 0.91, 8.68], [5.02, 10.36, 0.61], [4.42, 1.44, 1.55], [8.79, 3.53, 10.45], [0.07, 2.55, 9.48], [10.7, 10.32, 9.78], [8.33, 0.32, 1.06], [9.31, 8.08, 3.66], [2.27, 6.78, 4.95], [10.29, 7.86, 7.16], [0.07, 1.42, 7.34], [5.33, 0.96, 6.82], [5.68, 7.69, 3.39], [10.28, 6.31, 2.42], [0.97, 6.59, 1.98], [3.34, 9.29, 1.86], [7.58, 10.42, 5.19], [7.36, 9.26, 3.21], [0.71, 3.63, 4.52], [1.86, 0.43, 3.22], [3.45, 4.69, 5.19], [9.56, 7.04, 11.36], [7.38, 1.9, 11.36], [10.86, 4.75, 8.7], [9.6, 1.47, 3.61], [7.39, 7.92, 11.81], [6.0, 4.56, 6.99], [1.25, 8.75, 8.44], [4.4, 2.18, 3.97], [2.29, 2.45, 11.75], [2.76, 10.63, 9.47], [4.05, 5.21, 10.02], [0.07, 9.61, 6.49], [10.96, 9.66, 4.14], [7.39, 6.52, 5.53], [11.26, 7.95, 0.85], [0.62, 4.68, 0.67], [10.5, 11.38, 7.32], [2.09, 6.0, 11.13], [3.65, 5.93, 7.83], [8.82, 11.5, 9.1], [0.16, 5.91, 4.28], [5.5, 0.68, 10.49], [5.84, 10.6, 6.7], [8.51, 8.44, 5.83], [9.1, 1.95, 8.64], [11.48, 0.53, 10.73], [3.45, 7.61, 0.28], [5.84, 4.81, 3.37], [9.54, 6.77, 9.05], [8.16, 3.84, 4.87], [1.9, 0.13, 11.29], [0.59, 2.27, 2.63], [1.79, 11.27, 5.52], [1.67, 10.76, 1.46], [7.07, 2.41, 7.49], [10.05, 4.87, 0.32], [9.68, 11.42, 5.06]]}}, "density": {"method": "It's an input.", "g_per_cm3": 2.55}, "pressure": {"method": "The static pressure at that density, in r²SCAN+rVV10 by our DFT code.", "known_error": "It was within 1.5 GPa of VASP's in 19 films. It depends on the quench, and isn't a prediction of a deposited film's stress.", "gpa": 1.2}, "thermal_conductivity": {"method": "Calculated by the harmonic theory of Allen and Feldman, in r²SCAN+rVV10 without spin, by our plane-wave PAW DFT code. That relaxed the cell's atoms again at its volume, to 0.003 eV/Å, and found its force constants by perturbation theory, at 500 eV and the k-point (¼, ¼, ¼). They were interpolated to 4×4×4 wavevectors. The long-ranged forces of the Born charges are left out in this cell, where the filled and empty levels at that k-point, which may be a defect's, lie within 0.5 eV, and the levels there are smeared by 0.05 eV. A mode's diffusivity sums its couplings to the others by the heat flux, and we gave that sum's delta function a Gaussian's standard deviation of 1.2 meV, which is four spacings of the lower half of the modes. The modes have Bose–Einstein statistics, and the structure is frozen at every temperature. Anharmonicity, the long free paths of sound waves, any electrons' heat and a film's interfaces are left out.", "known_error": "It failed its check, and can read far too low. For 17 films of silicon nitride, silicon and carbon at room temperature, it gave a median 0.7 of the measured value, and 0.4 to 1.0 for eight in ten. It told them apart no better than one constant does. Hydrogenated silicon came out at a third of the measured value, and a bulk diamond-like carbon at under a tenth. Three carbon films read 0.8 to 1.5 at room temperature, and 0.4 to 0.9 at 100 K.", "cautions": ["Some of these results are doubtful; see the notes after them."], "at_300_k_w_per_m_k": 0.76, "along_x_y_and_z_at_300_k_w_per_m_k": [0.733, 0.714, 0.833], "by_temperature_w_per_m_k": {"100 K": 0.41, "150 K": 0.566, "200 K": 0.662, "250 K": 0.721, "300 K": 0.76, "400 K": 0.805, "500 K": 0.828, "600 K": 0.842}, "notes_on_the_results": {"cautions": ["In this cell, halving or doubling the Gaussian changes the value at 100 K by 11%."]}}, "run_times": ["r²SCAN+rVV10 relaxation, perturbation theory and Allen–Feldman sums in our DFT code (103 atoms): 685 s on 16 vCPUs (AMD EPYC)."]}